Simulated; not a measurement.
{"formula": "Ba5P", "space_group": "C2/m", "property": "orbital make-up of the electronic states", "method": {"name": "r²SCAN, with Löwdin's projections of the states", "program": "our DFT code", "known_error": "In our tests on 61 crystals, our DFT code and VASP agreed within 0.05 eV on a centre and 1 point on a share nine times in ten, but another choice of orbitals often changes a share by 10 to 60% of itself, and typically moves a centre by 0.1 eV, or by 0.3 for an early metal's d and 0.7 for a metal's p."}, "notes": ["Our DFT code projects the states on free atoms' orbitals, made orthogonal by Löwdin's method, and our own script averages over energy, so counts and shares are approximate.", "A shell's centre is the mean energy of the middle 80% of its filled states, over all its element's atoms, and its marks are the means around their 10% and 90% points. Its count includes its share of the bonds, so a formally empty shell has one too.", "Energies are from the Fermi level, and states are counted down to −17 eV. A shell may have gaps between its marks, so its centre is a mean and needn't be a level. Weight in a distant band can pull a mark far out, and the centre too.", "Densities of states are of both spins, and are converged to about 5%, except beside narrow peaks and in dips. Those at the Fermi level are averaged over about 0.1 eV, so beside a steep edge they take in its tail.", "The rest of the states lies in shells that aren't named, such as most elements' outer s, or in no orbital, as between the atoms. Most metals' empty p shells aren't projected on, so their neighbours' counts and shares take in part of that weight.", "The empty d shell of Ba is projected on for the shares, and not for the counts.", "The d shell of Ba is wide enough to take in part of the neighbours' states, so its weight at the Fermi level can be too high.", "These states are calculated without spin–orbit coupling, which would split Ba 5p."], "caution": "The crystal's structure or ground state is in some doubt; see the notes after the results.", "structure": {"cell": {"a": 15.724, "b": 4.178, "c": 11.336, "beta": 121.33}, "sites": [["Ba", "2a", 0, 0, 0], ["Ba", "4i", 0.3389, 0, 0.2488], ["Ba", "4i", 0.3933, 0, 0.6044], ["P", "2c", 0, 0, 0.5]], "relaxed_in": "r²SCAN", "starting_structure": "a calculated one from the Alexandria database"}, "values": {"filled_shells": {"Ba 5p": {"electrons_per_atom": 6.0, "centre_eV": -14.79, "lower_mark_eV": -15.2, "upper_mark_eV": -14.3}, "P 3p": {"electrons_per_atom": 5.0, "centre_eV": -2.39, "lower_mark_eV": -2.8, "upper_mark_eV": -1.5}}, "states_at_the_fermi_level_per_eV_per_atom": 0.71, "mean_states_per_eV_per_atom_in_ranges_from_the_fermi_level": {"−1.5 to 0 eV": 0.69, "−0.3 to 0 eV": 0.61, "0 to 0.3 eV": 1.08, "0 to 1.5 eV": 1.51}, "shares_at_the_fermi_level_percent": {"Ba 5d": 77, "P 3p": 3, "the rest": 20}, "states_at_the_fermi_level_per_eV_per_atom_of_its_element": {"Ba 5d": 0.66, "P 3p": 0.14}}, "ground_state": {"method": "r²SCAN", "program": "our DFT code", "energy_above_hull_meV_per_atom": 73, "magnetic_order": "antiferromagnetic"}, "notes_on_the_results": {"notes": ["Within 1.5 eV of the Fermi level the density of states, per eV and atom and averaged over about 0.1 eV, is highest (1.96) at +0.90 eV. Within 1.5 eV of the Fermi level it is lowest (0.34) at −1.45 eV.", "The remaining notes are on the crystal's structure and ground state.", "Only some starts reach its moments, and DFT often gives such a metal moments that the real one lacks, so this one's may not be real.", "Against the structure on which the magnetic orders were first compared, the lowest one's relaxation strains the crystal by up to 1.9% and shifts atoms by up to 0.05 Å."]}, "run_times": {"this_property": ["Our DFT code, r²SCAN single point with density of states, 2 runs (12 atoms, 243 k-points, 1,024-point k-mesh for the density of states, spin-polarised): 16 to 19 min each on 16 vCPUs (Intel Xeon).", "Of these, the runs added for the analysis of the shells (methods run: r²SCAN) used 5.1 vCPU-hours.", "Of these, the runs added for the analysis of the Fermi level (methods run: r²SCAN) used 4.1 vCPU-hours.", "A calculation may also rest on runs that weren't added for it."]}}